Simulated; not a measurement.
{"formula": "FeTiO3", "space_group": "Cc", "property": "altermagnetism and spin splitting", "method": {"name": "r²SCAN+U (U = 2.5 eV on Fe and 1.4 eV on Ti)", "program": "dft", "known_error": "Its classing of a given order agreed with a second analysis for all 137 antiferromagnets in our tests, and r²SCAN overstated the largest splitting by 40% in the one metal that we set against photoemission (Yang et al., arXiv:2405.12575)."}, "notes": ["A mean splitting is over a k-mesh with points where symmetry allows no splitting, which in our tests made it typically 5% too low, and can hide most of a small one.", "The search can miss an order that alternates from cell to cell, which would be no altermagnet. In our tests on 166 altermagnets that such a search had put below all other sorts of order, a missed one cut that lead by over 25% in a quarter of them, and lay below the altermagnet in two.", "The remaining notes are on the crystal's structure and ground state.", "The measured crystal that matches it was made under high pressure, and may be only metastable at normal pressure.", "A real form can lie above another if it is made at high pressure or temperature. DFT can also misrank two forms, as r²SCAN puts rutile above anatase, and hcp Co above bcc.", "In our tests on oxides, the gap in r²SCAN with a U missed measured ones by 0.5 eV on average, and was about as often too wide as too narrow.", "r²SCAN+U can choose the wrong magnetic order, or give one to a crystal that really has none.", "With a U, an order of the d orbitals can distort a crystal far more than it really does."], "caution": "The crystal's structure or ground state is in some doubt; see the notes after the results.", "values": {"is_altermagnet": true, "largest_spin_moment_within_a_sphere_μB": 3.4, "wave_type": "d", "mean_splitting_in_the_top_1_eV_of_filled_states_eV": 0.019, "mean_splitting_in_the_bottom_1_eV_of_empty_states_eV": 0.029, "largest_splitting_in_those_filled_states_eV": 0.074, "is_clearly_below_other_sorts_of_order": true, "best_other_order_less_best_altermagnet_meV_per_magnetic_atom": 1.7}, "measured": ["Measured on FeTiO3 (R-3): ordered moment 4 μB (for Fe, approximate, neutron diffraction).", "Measured on FeTiO3 (ilmenite, R-3): ordered moment 4 μB (for Fe)."], "structure": {"cell": {"a": 8.855, "b": 5.16, "c": 5.444, "beta": 122.16}, "sites": [["Fe", "4a", 0, 0.2461, 0], ["Ti", "4a", 0.2087, 0.2448, 0.6403], ["O", "4a", 0.1236, 0.4367, 0.833], ["O", "4a", 0.2498, 0.0687, 0.3311], ["O", "4a", 0.4432, 0.3692, 0.8179]], "relaxed_in": "r²SCAN+U (U = 2.5 eV on Fe and 1.4 eV on Ti)", "starting_structure": "a measured one from the Crystallography Open Database"}, "ground_state": {"method": "r²SCAN+U", "program": "dft", "energy_above_hull_meV_per_atom": 25, "magnetic_order": "antiferromagnetic"}, "notes_on_the_results": {"notes": ["In the calculated order, spins are opposed in all of the Fe–Fe pairs at 3.72 Å and in all at 3.77 Å. The real crystal's pattern can be another.", "It is an altermagnet, of d-wave type. No translation or inversion takes one spin's atoms to the other's, but a glide reflection does. So the two spins' bands are split, with a sign that changes across two surfaces through Γ. Of the orders that were searched, the best that isn't an altermagnet lies 1.7 meV per Fe higher. That compares the best order of each sort on the structure and k-points of the search's rougher runs, and so leaves out what each gains by relaxing.", "The splittings leave out spin–orbit coupling, and are between each band and the same band of the other spin at its k-point. The largest splitting found in the top 1 eV of the filled states is 0.074 eV, between −0.11 and −0.03 eV from the valence top, at a point near k = (1, 0.25, −0.25). Bands are paired in order of energy, which understates a splitting where they cross. Here k is in the reciprocal axes of the conventional cell.", "Its class and wave type belong to the distorted crystal, and can be others in space group R3c, with which the relaxation began.", "The remaining notes are on the crystal's structure and ground state.", "The crystal's relaxation began in space group R3c with 10 atoms in the primitive cell, and didn't keep that symmetry.", "The crystal lies 25 meV per atom above another structure of this formula, one from the Materials Project in space group P-1."]}}